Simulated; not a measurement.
{"formula": "HgInAsSe", "space_group": "R3m", "property": "point defect", "of": {"defect": "Nd on Hg's site"}, "method": {"name": "HSE06 supercell at one k-point, with the atoms held where r²SCAN+rVV10 left them after a search in PBEsol, and corrected for its size, with the 4f electrons of Nd held in the core, as many as Nd³⁺ has", "program": "VASP 6.6.1, with our DFT code for the band gap and the permittivities, and pydefect 0.10.1 for the correction", "known_error": "This sort of defect wasn't checked systematically, but donors' levels deeper than 0.1 eV were 0.3 eV from measured ones on average, and anion vacancies' 0.5 eV; any level at which the 4f shell of Nd gains or loses an electron is missing, and so is any charge that needs one; those tests had no host whose gap r²SCAN closes."}, "notes": ["Charges from +1 to −1 were calculated, in a supercell of 48 atoms whose images lie 11.4 Å apart. There, at one mean-value k-point, away from Γ, VASP relaxed ten defect structures with PBEsol, and then, with r²SCAN+rVV10, the best at each charge that the defect held. A relaxation stops, often at its first step in the second functional, once it is predicted to gain under 4 meV more in the first or 8 meV in the second, and that gain is counted. One that runs out of steps may have up to 50 meV left. The size correction (after Kumagai and Oba) uses a static permittivity of 16.0 to 18.5 by axis, from our DFT code's perturbation theory with r²SCAN. That functional gives this crystal next to no gap, so the permittivity is a rough one, from a coarse k-mesh that avoids the points of high symmetry.", "A shallow level's depth isn't the hybrid's own, since the model takes its mass and permittivity from the study in r²SCAN."], "caution": "Some of these results are doubtful; see the notes after them.", "values": {"host_band_gap_eV": 0.2, "stable_charges": [1, 0], "transition_levels": [{"charges": "+1/0", "above_valence_band_eV": 0.2, "below_conduction_band_eV": 0.0, "kind": "shallow donor"}]}, "structure": {"cell": {"a": 4.311, "c": 21.274}, "sites": [["Hg", "3a", 0, 0, 0], ["In", "3a", 0, 0, 0.4926], ["As", "3a", 0, 0, 0.1207], ["Se", "3a", 0, 0, 0.6159]], "relaxed_in": "r²SCAN+rVV10", "starting_structure": "a calculated one, made by putting other elements into a structure from the Materials Project or the Crystallography Open Database and relaxing it with the learned potential PET-OMat"}, "ground_state": {"method": "r²SCAN+rVV10", "program": "our DFT code", "energy_above_hull_meV_per_atom": 24, "magnetic_order": "none"}, "notes_on_the_results": {"notes": ["VASP then ran HSE06 on two of the defect's structures and on the perfect cell, with the atoms held. Those are the states that were stable in r²SCAN or might become so, and the hybrid hasn't tested any other charge. The valence-band top is the perfect cell's highest level, moved by r²SCAN's step from its k-point to the true top, and the gap of 0.2 eV is HSE06's by our DFT code. Spin–orbit coupling is left out, and may narrow that gap by up to a few tenths of an eV.", "As the Fermi level rises through the gap, the defect's charge goes from +1 to 0. (+1/0) is shallow: no deeper state of its electron was found, and a hydrogen-like model with a calculated band mass of 0.064 free-electron masses binds it by under 0.01 eV. No negative state was found to be stable in the gap.", "Counting from the valence-band top, the study from r²SCAN+rVV10's energies, in the same gap, has (+1/0) shallow, under 0.01 eV from the conduction-band bottom by a hydrogen-like model.", "At a charge of +1, it has 3 Se at 2.82 Å and 1 As at 2.85 Å, where Hg had 1 As at 2.57 Å and 3 Se at 2.71 Å.", "In HSE06 some of the charge is in a band at a charge of 0, so that state is left out.", "The 4f electrons of Nd are held in the core, so any band edge, level or trapping that they would bring is left out. At a charge of −1 the extra electrons spread widely from each of the search's usual starting structures that settled in PBEsol, whose conduction band lies too low. So four distorted starting structures were relaxed again at a k-point where that band lies 0.40 eV higher. The lowest structure that kept those electrons localised gave no such state back at the usual k-point, with its atoms held. A DX centre isn't ruled out.", "These further numbers aren't settled. A state at a charge of 0 isn't counted, since some of the charge is in a band. If it is counted, then by HSE06's own states, at +1 and 0, (+1/0) lies 1.17 eV inside the conduction band. The energy of so spread an electron depends on the cell. At its one k-point, the perfect crystal's lowest empty level lies 1.35 eV above the conduction-band bottom, and the electron gains up to 0.10 eV by exchange with itself.", "With so narrow a gap in r²SCAN the bands are far from parabolic, so the band mass is rough, and so is a shallow level's depth. Only the nearest neighbours are listed, so longer bonds may be left out.", "In r²SCAN+rVV10 the crystal's bands meet or nearly do, so its step to the valence-band top is rough.", "The remaining notes are on the crystal's structure and ground state.", "The ground state's bands, in r²SCAN+rVV10, touch or overlap only slightly, and that functional can close a real gap."]}, "run_times": {"this_property": ["Our DFT code, r²SCAN single point, 2 runs (4 atoms): 4 s (108 k-points) and 31 s (2,048 k-points) on 4 vCPUs (AMD EPYC).", "Our DFT code, r²SCAN single point with band energies, 2 runs (4 atoms, 500 k-points): 13 s (bands at 3 k-points) and 22 s (bands at 213 k-points) on 4 vCPUs (AMD EPYC).", "Our DFT code, r²SCAN single point with band energies (4 atoms, 500 k-points, bands at 663 k-points): 14 s on 16 vCPUs (AMD EPYC).", "Our DFT code, HSE06 single point (4 atoms, 196 k-points): 37 s on 16 vCPUs (AMD EPYC).", "Our DFT code, HSE06 single point with band energies, 2 runs (4 atoms, 196 k-points, bands at 3 k-points): 47 to 57 s each on 16 vCPUs (AMD EPYC).", "Our DFT code, r²SCAN single point with band energies (4 atoms, 196 k-points, bands at 4 k-points): 4 s on 4 vCPUs (AMD EPYC).", "Our DFT code, r²SCAN DFPT permittivity and Born charges with their ground state (4 atoms, 64 k-points): 82 s on 4 vCPUs (AMD EPYC).", "Our DFT code, r²SCAN DFPT Γ-point phonons with their ground state (4 atoms, 64 k-points): 3.2 min on 4 vCPUs (AMD EPYC).", "pydefect, finite-size charge corrections, 11 runs: 2 to 3 s each on 4 vCPUs (AMD EPYC), summing to 31 s.", "Its runs, timed or not, include those on the perfect crystal, and the semilocal search for the defect's structures."]}}